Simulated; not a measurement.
{"formula": "SrCaB5O9Cl·H2O", "space_group": "P1", "property": "dielectric response", "method": {"name": "r²SCAN perturbation theory, at 0 K", "program": "dft"}, "notes": ["Harmonic stretches of bonds to H lie several per cent above the real ones.", "Any group that turns in the real crystal, and would add to the static permittivity, is held here in one orientation.", "The indices and the reflectance, at normal incidence, hold well below the gap and above the vibrations, and the polarisability is by Clausius and Mossotti's relation. A single permittivity is a mean over directions, and the single index and the reflectance follow from the mean electronic permittivity. The principal indices are listed lowest first, and the birefringence is their spread.", "Tensors have x along a and y in the plane of a and b, and a Born tensor is that of the atom at its site's listed position, with a row for each direction of the field. An element's sites are numbered in the structure's order.", "The listed frequencies are harmonic, at Γ and transverse, with each degenerate set given once. Stability away from Γ wasn't calculated.", "The static permittivity is for a cell that keeps its shape, so it leaves out any part from a piezoelectric strain.", "The remaining notes are on the crystal's structure and ground state.", "The gap in r²SCAN is typically 20 to 30% too narrow, by our tests."], "caution": "The crystal's structure or ground state is in some doubt; see the notes after the results.", "values": {"static_permittivity": 10.6, "electronic_permittivity": 2.76, "ionic_permittivity": 7.86, "refractive_index": 1.66, "principal_refractive_indices": [1.651, 1.654, 1.682], "birefringence": 0.031, "reflectance_below_the_gap": 0.062, "electronic_polarisability_Å3_per_formula_unit": 18.4, "static_permittivity_tensor": [[7.92, -1.8, -0.24], [-1.8, 16.8, 0.18], [-0.24, 0.18, 7.09]], "electronic_permittivity_tensor": [[2.82, -0.03, 0.01], [-0.03, 2.74, 0], [0.01, 0, 2.73]], "born_charges_e": [{"site": "Sr", "mean": 2.55, "tensor": [[2.81, 0.01, 0.07], [-0.03, 2.26, -0.05], [0.06, -0.08, 2.59]]}, {"site": "Ca", "mean": 2.45, "tensor": [[2.55, 0.01, 0.11], [-0.02, 2.5, 0.04], [0.05, -0.01, 2.28]]}, {"site": "H1", "mean": 0.58, "tensor": [[0.94, -0.04, 0.09], [0.02, 0.4, -0.01], [0.14, -0.02, 0.39]]}, {"site": "H2", "mean": 0.61, "tensor": [[0.4, -0.15, -0.1], [-0.12, 0.92, 0.26], [-0.09, 0.28, 0.51]]}, {"site": "B1", "mean": 2.55, "tensor": [[2.47, 0.3, 0.04], [0.14, 2.46, 0.03], [-0.23, 0.04, 2.73]]}, {"site": "B2", "mean": 2.14, "tensor": [[2.51, -0.14, -0.15], [-0.23, 2.83, -0.25], [-0.2, -0.33, 1.1]]}, {"site": "B3", "mean": 2.51, "tensor": [[2.63, -0.14, 0.17], [0.21, 2.53, -0.15], [0.12, -0.08, 2.38]]}, {"site": "B4", "mean": 2.18, "tensor": [[2.39, -0.43, 0.06], [-0.53, 1.3, -0.11], [0.19, -0.01, 2.85]]}, {"site": "B5", "mean": 2.38, "tensor": [[2.38, -0.17, -0.34], [-0.14, 2.29, 0.12], [-0.15, 0.11, 2.45]]}, {"site": "O1", "mean": -1.18, "tensor": [[-1.21, 0.1, 0.01], [0.03, -1.22, -0.08], [0, -0.03, -1.1]]}, {"site": "O2", "mean": -1.77, "tensor": [[-2.26, -0.13, 0.21], [-0.08, -1.49, 0.13], [0.31, 0.14, -1.56]]}, {"site": "O3", "mean": -1.67, "tensor": [[-2.1, 0.38, 0.16], [0.41, -1.96, -0.04], [0.2, -0.13, -0.95]]}, {"site": "O4", "mean": -1.78, "tensor": [[-2.28, -0.15, -0.44], [-0.24, -1.53, -0.29], [-0.4, -0.25, -1.54]]}, {"site": "O5", "mean": -1.76, "tensor": [[-1.92, 0.3, -0.27], [0.3, -1.34, 0.2], [-0.35, 0.07, -2.01]]}, {"site": "O6", "mean": -1.7, "tensor": [[-1.66, -0.24, -0.01], [-0.22, -2.35, 0.3], [0.08, 0.38, -1.08]]}, {"site": "O7", "mean": -1.73, "tensor": [[-1.43, -0.05, 0.05], [-0.12, -2.7, 0.34], [0.05, 0.44, -1.05]]}, {"site": "O8", "mean": -1.77, "tensor": [[-1.43, -0.06, 0.17], [-0.03, -1.01, 0.2], [0.08, 0.06, -2.87]]}, {"site": "O9", "mean": -1.73, "tensor": [[-2.02, 0.42, 0.05], [0.42, -1.66, -0.2], [0.04, -0.21, -1.52]]}, {"site": "O10", "mean": -1.72, "tensor": [[-1.65, 0.13, 0.24], [0.13, -1.09, -0.37], [0.18, -0.31, -2.42]]}, {"site": "Cl", "mean": -1.15, "tensor": [[-1.12, 0.06, -0.1], [0.09, -1.15, -0.06], [-0.09, -0.06, -1.17]]}], "infrared_active_frequencies_cm-1": [47, 69, 115, 122, 124, 145, 152, 161, 168, 184, 204, 214, 222, 241, 252, 286, 334, 337, 357, 373, 427, 446, 460, 484, 525, 543, 571, 603, 617, 638, 651, 665, 681, 708, 727, 750, 780, 814, 819, 848, 865, 907, 917, 938, 975, 1004, 1099, 1111, 1140, 1164, 1318, 1352, 1412, 1442, 1645, 3437, 3491], "permittivity_that_each_adds": [3.52, 0.32, 0.17, 0.72, 0.13, 0.12, 0.32, 0.27, 0.06, 0.02, 0.57, 0.1, 0.13, 0.06, 0.0, 0.09, 0.0, 0.0, 0.01, 0.01, 0.0, 0.0, 0.01, 0.01, 0.01, 0.02, 0.01, 0.0, 0.03, 0.02, 0.0, 0.02, 0.04, 0.02, 0.02, 0.04, 0.03, 0.04, 0.02, 0.01, 0.08, 0.04, 0.13, 0.07, 0.2, 0.13, 0.0, 0.01, 0.03, 0.0, 0.07, 0.04, 0.03, 0.02, 0.01, 0.01, 0.01], "other_optical_frequencies_cm-1": [], "highest_polar_longitudinal_frequency_cm-1": 3504}, "structure": {"cell": {"a": 6.384, "b": 6.464, "c": 6.621, "alpha": 75.85, "beta": 60.99, "gamma": 60.75}, "sites": [["Sr", "1a", 0.0281, -0.0275, -0.0132], ["Ca", "1a", 0.8871, 0.4576, 0.4484], ["H", "1a", -0.1093, 0.5753, 0.9981], ["H", "1a", 0.1861, 0.4042, 0.9389], ["B", "1a", 0.3522, 0.9789, 0.3301], ["B", "1a", 0.3779, 0.5693, 0.439], ["B", "1a", 0.4911, 0.1296, 0.5397], ["B", "1a", 0.5918, 0.0258, 0.8785], ["B", "1a", 0.9554, 0.8992, 0.4814], ["O", "1a", 0.0365, 0.5427, 0.0333], ["O", "1a", 0.1063, 0.0323, 0.3193], ["O", "1a", 0.1312, 0.6404, 0.4551], ["O", "1a", 0.2855, 0.1394, 0.497], ["O", "1a", 0.3972, 0.109, 0.8036], ["O", "1a", 0.4733, 0.7298, 0.4053], ["O", "1a", 0.5402, 0.3427, 0.4697], ["O", "1a", 0.5494, 0.0113, 0.1018], ["O", "1a", 0.7475, 0.9305, 0.4293], ["O", "1a", 0.8524, 0.9661, 0.7203], ["Cl", "1a", 0.6253, 0.5113, 0.9138]], "relaxed_in": "r²SCAN", "starting_structure": "a calculated one from the Materials Project"}, "ground_state": {"method": "r²SCAN", "program": "dft", "energy_above_hull_meV_per_atom": 0, "magnetic_order": "none"}, "notes_on_the_results": {"notes": ["Of the 7.86 that the ions add to the mean permittivity, 3.52 comes from the vibration at 47 cm⁻¹ (kinetic energy 62% Sr, 16% Cl and 15% O) and 0.72 from that at 122 cm⁻¹ (33% Sr, 32% O, 16% Cl and 13% Ca). The polar vibrations' mean frequency, weighted by what each adds and taken over inverse squares, is 67 cm⁻¹.", "The lowest optical vibration's kinetic energy is 62% Sr, 16% Cl and 15% O, and the highest one's 94% H.", "The remaining notes are on the crystal's structure and ground state.", "The crystal's relaxation moved far from the starting structure."], "on_the_method": {"known_error": "In our tests against measurements, in r²SCAN, electronic permittivities of main-group and closed-shell compounds were typically 4% too high (65 crystals), and static ones under 20 were 4% off (85, mostly measured at room temperature), but no tested crystal was molecular or hydrogen-bonded."}}, "run_times": {"this_property": ["r²SCAN DFPT Γ-point phonons, permittivity and Born charges with their ground state (20 atoms, 4×4×4 k-mesh, further k-points of its own for the field's response): 59 s on 16 vCPUs (AMD EPYC)."]}}